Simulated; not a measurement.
{"formula": "Y5ScS6", "space_group": "C2/m", "property": "optical response and colour of a metal", "method": {"name": "r²SCAN", "program": "dft", "known_error": "In our tests on 21 metals, its reflectance near 633 nm missed the measured one by 4 percentage points in the median, but by 19 to 28 in copper, TiN and AuAl₂, and in an earlier test by 38 in VN."}, "notes": ["The spectrum is that of independent particles, without local fields or spin–orbit coupling. The free electrons' damping isn't calculated, but taken as 0.1 eV. The transitions between bands are smeared by 0.1 eV, and their lifetimes, which would smooth peaks and dips, are left out.", "A reflectance is a flat surface's at normal incidence, and the colour is that of its mirror reflection in daylight. They and ε are means over polarisations. The film is free-standing and has that mean ε, and the sunlight is AM1.5G. The sphere is far smaller than the wavelength, and a value for a range is a mean over photon energy.", "The lowest plasmon is taken as the first energy at which ε₁ rises through zero with an ε₂ under 2, or under 5 if that zero is sharp. The strongest peak of energy loss can lie far higher."], "structure": {"cell": {"a": 6.706, "b": 11.611, "c": 6.718, "beta": 109.49}, "sites": [["Y", "2a", 0, 0, 0], ["Y", "4g", 0, 0.3301, 0], ["Y", "4h", 0, 0.1667, 0.5], ["Sc", "2d", 0, 0.5, 0.5], ["S", "4i", 0.2575, 0, 0.7465], ["S", "8j", 0.2434, 0.3378, 0.7436]], "relaxed_in": "r²SCAN", "starting_structure": "a calculated one from the Alexandria database"}, "values": {"unscreened_plasma_energy_of_free_electrons_eV": 6.17, "least_unscreened_plasma_energy_over_polarisations_eV": 6.04, "polarisation_of_plasmon_and_onset": "none, as they are those of the mean ε", "lowest_plasmon_eV": 3.04, "interband_onset_eV": null, "width_of_clear_window_above_plasmon_eV": 0.0, "reflectance_percent": {"450 nm": 42, "550 nm": 74, "633 nm": 84, "650 nm": 85}, "permittivity_at_633_nm": {"ε1": -7.1, "ε2": 2.0}, "interband_ε2": {"0.5 eV": 9.5, "0.75 eV": 3.5, "1 eV": 2.2, "1.25 eV": 1.8, "1.5 eV": 1.6, "2 eV": 1.5, "3 eV": 1.1, "5 eV": 3.3}, "plasmonic_quality_−ε1/ε2_at_633_nm": 3.6, "colour_CIELAB": {"L*": 89, "a*": -3, "b*": 29, "C*": 29}, "sunlight_absorbed_by_an_opaque_piece_percent": 22, "daylight_through_a_10_nm_film_percent": 76, "width_of_hyperbolic_range_eV": 0.0, "absorption_of_a_small_sphere_in_water_um2_per_um3": {"400 to 700 nm": 67, "700 to 1350 nm": 2.5}, "mean_interband_ε2_from_800_to_2500_nm": 2.9}, "ground_state": {"method": "r²SCAN", "program": "dft", "energy_above_hull_meV_per_atom": 14, "magnetic_order": "none"}, "notes_on_the_results": {"notes": ["The free electrons' plasma energy is 6.17 eV (6.3 at 53° from a, 6.1 at 33° from c and 6.0 along b). With the transitions between bands, the lowest plasmon lies at 3.04 eV, where the mean ε₁ rises through zero and ε₂, with the free electrons' part, is 1.2.", "The mean ε₂ of the transitions between bands is already over 1 at 0.3 eV, the lowest energy that is looked at, so no onset is given. But it falls under 1 higher up. Counting only energies below 5 eV, it stays there longest from 3.16 eV, and that stretch ends at 4.27 eV. It is over 1 at the plasmon, so no clear window, in which it would stay under 1, opens there.", "Between 0.5 and 5 eV, a small sphere of it in water absorbs with its most prominent peak at 2.36 eV, where its cross-section for each volume is 152 μm² per μm³ and ε is −3.4 + 1.6i. The sphere's plasmon needs ε₁ near −3.5 and a small ε₂."]}, "run_times": {"this_property": ["r²SCAN single point with independent-particle optics (12 atoms, 256 k-points, 128-point k-mesh for the optics, 155 bands, k·p interpolation between the k-points): 50 s on 16 vCPUs (AMD EPYC)."]}}